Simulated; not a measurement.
{"formula": "Li5CeTe4", "space_group": "Immm", "property": "effective masses", "method": {"name": "r²SCAN+rVV10 without spin–orbit coupling or phonons, as the bare bands' conductivity masses, averaged over each edge's carriers at 300 K", "program": "The DFT code and BoltzTraP2 26.3.1"}, "notes": ["A carrier's mass is the harmonic mean over directions.", "The distance to the next band is the least at one k-point, among the states within 0.1 eV of the edge.", "The masses are averaged over magnetic domains.", "Spin–orbit coupling on its heavy atoms can change the masses markedly.", "The moments are held in their order, which a real crystal may have lost at 300 K. Another order, even of nearly the same energy, can halve or double a heavy mass.", "Values are capped at 50 mₑ. A heavier mass is only rough, and the interpolation's noise can make it far too light.", "The remaining notes are on the crystal's structure and ground state.", "r²SCAN leaves the 4f electron of trivalent Ce at the Fermi level, which can make an insulator a metal. A partly filled 4f shell has several states in r²SCAN, and a calculation can end in one that is up to 0.1 eV per atom above the lowest.", "r²SCAN+rVV10 can choose the wrong magnetic order, or give one to a crystal that really has none."], "caution": "Some of these results are doubtful; see the notes after them.", "structure": {"cell": {"a": 4.484, "b": 8.185, "c": 14.897}, "sites": [["Li", "2a", 0, 0, 0], ["Li", "8l", 0, 0.2007, 0.3181], ["Ce", "2d", 0.5, 0, 0.5], ["Te", "4h", 0, 0.2698, 0.5], ["Te", "4j", 0.5, 0, 0.2809]], "relaxed_in": "r²SCAN+rVV10", "starting_structure": "a calculated one from the Alexandria database"}, "values": {"electron_mass_mₑ": 16, "electron_masses_by_direction_mₑ": {"along a": 6.1, "along b": "over 50", "along c": "over 50"}, "electron_density_of_states_mass_mₑ": 15, "effective_density_of_conduction_states_at_300_K_per_cm3": 1.4e+21, "distance_to_the_next_conduction_band_of_its_spin_eV": 0.0, "hole_mass_mₑ": "over 50", "hole_masses_by_direction_mₑ": {"along a": "over 50", "along c": "over 50", "along b": "over 50"}, "hole_density_of_states_mass_mₑ": 26, "effective_density_of_valence_states_at_300_K_per_cm3": 3.3e+21, "distance_to_the_next_valence_band_of_its_spin_eV": 0.57}, "ground_state": {"method": "r²SCAN+rVV10", "program": "dft", "energy_above_hull_meV_per_atom": 49, "magnetic_order": "antiferromagnetic"}, "notes_on_the_results": {"notes": ["Electrons: 6.14 mₑ along a, 54 along b and 81 along c, with a harmonic mean of 15.5. Their density-of-states mass, with all bands and valleys, is 14.5 mₑ. At the edge's own wavevector, the next band of its spin lies 0.10 eV higher. Among the states within 0.1 eV of the edge, that vertical distance falls to zero.", "Holes: 2300 mₑ along a, 2500 along c and 8100 along b, with a harmonic mean of 3100. Their density-of-states mass, with all bands and valleys, is 25.8 mₑ. At the edge's own wavevector, the next band of its spin lies 1.08 eV lower. Among the states within 0.1 eV of the edge, that vertical distance falls to about 0.57 eV.", "The gap of these bands, 1.04 eV, is well under HSE06's, 2.23, so their edges may be other states than the real ones, or have other shapes.", "The conduction band may be cerium's 4f, which r²SCAN misplaces.", "The magnetic cell is twice as large as the crystal's primitive cell. That folds the bands, so the next band can be the same one, brought from another wavevector.", "A check of the slopes at some points suggests that the interpolation makes the electrons about 11% too heavy.", "The remaining notes are on the crystal's structure and ground state.", "Beside the open 4f shell of trivalent Ce, the gap in r²SCAN+rVV10 usually opens at the 4f levels, and one of this size was typically a third of HSE06's in our tests."], "on_the_method": {"known_error": "We have no test on magnets or on bands as narrow as its electrons' and holes', whose masses depend strongly on the functional, and whose real carriers often hop as small polarons."}}, "run_times": {"this_property": ["r²SCAN+rVV10 single point with band energies, 6 runs (20 atoms, 96 k-points, spin-polarised): from 1.9 min (bands at 1 k-point) to 5.3 min (bands at 320 k-points) on 16 vCPUs (Intel Xeon), summing to 21 min.", "BoltzTraP2, band interpolation and Boltzmann transport (20 atoms, 10 bands, 294 irreducible k-points): 5 s on 4 vCPUs (Intel Xeon).", "Together these used 5.7 vCPU-hours."]}}